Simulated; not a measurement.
{"formula": "C7H5O2I", "space_group": "P2_1", "property": "relaxed structure and formation energy", "method": {"name": "r²SCAN+rVV10", "program": "dft", "known_error": "On molecular and organic crystals with hydrogen in our tests, none with a Hubbard U, it put 14 formation energies 0.1 eV per atom below their measured enthalpies, and made volumes 5% too small, on average. Its competing phases and elements may have used any of our builds. Put on one zero, their energies agreed within 0.13 meV per atom in nine of ten, but about one magnetic run in fifty ended in another state."}, "notes": ["The values with spin–orbit coupling rest on a further run, with no atom moved. All the others leave it out.", "The hull is built from a list of measured and predicted phases of these elements, in the same method. Most of those were relaxed by a learned potential and then loosely by DFT, which in a few left the potential's cell as it was.", "The formation energy leaves out zero-point energy, which matters with so much hydrogen.", "The cohesive energy is relative to free atoms, and not to free molecules.", "An organic compound can lie far above the hull and still keep, since its bonds change only over high barriers.", "A label such as C1 counts that element's sites, in the structure's order.", "The formation energy is relative to graphite, H₂ molecules, O₂ molecules and solid I₂.", "Our list of phases has no other structure of this formula, so none was compared.", "In a crystal of molecules, the gap in r²SCAN+rVV10 was typically 35 to 45% narrower than by G₀W₀ in our tests."], "values": {"formation_energy_eV_per_atom": -0.158, "energy_above_hull_meV_per_atom": 301, "cohesive_energy_eV_per_atom": 5.01, "band_gap_eV": 2.37, "gap_is_direct": false, "least_direct_gap_eV": 2.42, "density_g_per_cm3": 2.38, "volume_Å3_per_atom": 11.54, "magnetic_order": "none", "formation_energy_with_spin_orbit_eV_per_atom": -0.156, "band_gap_with_spin_orbit_eV": 2.35, "least_direct_gap_with_spin_orbit_eV": 2.4, "dimensions_of_bonding": 0, "is_polar": true, "nearest_neighbours_Å": {"H–O": 1.0, "C–H": 1.08, "C–O": 1.25, "C–C": 1.37, "C–I": 2.12}, "neighbours": {"C1 and C4": "1 O at 1.25 to 1.32 Å and 2 C at 1.38 to 1.47 Å", "C2, C3, C6 and C7": "1 H at 1.08 to 1.09 Å and 2 C at 1.37 to 1.43 Å (C–C–C 128 to 132°)", "C5": "2 C at 1.38 and 1.40 Å (128° apart) and 1 I at 2.12 Å", "H1, H3, H4 and H5": "1 C at 1.08 to 1.09 Å", "H2": "1 O at 1.00 Å, facing 1 O at 1.70 Å (O–H···O 144°)", "O1": "1 C at 1.25 Å", "O2": "1 H at 1.00 Å and 1 C at 1.32 Å", "I": "1 C at 2.12 Å"}, "lowest_mixture_of_other_formulas": [{"formula": "(H3O)I·2H2O", "space_group": "Cc", "share_of_atoms": 0.489, "formation_energy_eV_per_atom": -0.923, "structure_is_by_analogy": true}, {"formula": "C", "share_of_atoms": 0.461}, {"formula": "CH4", "space_group": "I-43m", "share_of_atoms": 0.028, "formation_energy_eV_per_atom": -0.258, "structure_is_from": "the Materials Project"}, {"formula": "I2", "share_of_atoms": 0.022}], "energy_above_that_mixture_meV_per_atom": 301}, "measured": ["Measured at 153 K: a = 4.109 Å, b = 6.000 Å, c = 14.603 Å and β = 93.19° (Kubo et al., Acta Crystallographica E, 2007; COD 2213069). The relaxed volume is 3.7% smaller. In the measured cell, the relaxed fractional coordinates put every atom but H within 0.14 Å of its measured place, and every H within 0.25 Å. A measured place of H is often rough, above all where it was found with X-rays, which hardly see H and put it too near the atom that it is bonded to.", "Measured: volume 11.98 Å³/atom (153 K, diffraction)."], "structure": {"cell": {"a": 4.033, "b": 5.848, "c": 14.682, "beta": 91.42}, "sites": [["C", "2a", 0.0291, 0.0054, 0.1693], ["C", "2a", 0.0427, 1, 0.2636], ["C", "2a", 0.076, 0.3404, 0.6745], ["C", "2a", 0.1289, 0.3423, 0.8939], ["C", "2a", 0.2466, 0.1416, 0.6933], ["C", "2a", 0.3002, 0.1433, 0.8641], ["C", "2a", 0.3481, 0.0553, 0.7787], ["H", "2a", 0.0255, 0.3819, 0.6034], ["H", "2a", 0.1339, 0.1969, 0.0645], ["H", "2a", 0.1717, 0.1448, 0.2944], ["H", "2a", 0.4062, 0.0439, 0.9202], ["H", "2a", 0.4873, 0.897, 0.7788], ["O", "2a", 0.106, 0.3875, 0.977], ["O", "2a", 0.1789, 0.1807, 0.1316], ["I", "2a", 0.3869, 0.9417, 0.5804]], "relaxed_in": "r²SCAN+rVV10", "before_relaxation": {"source": "a measured one from the Crystallography Open Database", "space_group": "P2_1", "cell": {"a": 4.109, "b": 6, "c": 14.603, "beta": 93.19}, "sites": [["C", "2a", 0.0067, 0, 0.1735], ["C", "2a", 0.0203, 0.9936, 0.2681], ["C", "2a", 0.102, 0.3343, 0.6715], ["C", "2a", 0.1459, 0.3418, 0.8918], ["C", "2a", 0.268, 0.1427, 0.6919], ["C", "2a", 0.3142, 0.1452, 0.8652], ["C", "2a", 0.3693, 0.0595, 0.7808], ["H", "2a", 0.0618, 0.3643, 0.608], ["H", "2a", 0.121, 0.1867, 0.077], ["H", "2a", 0.1282, 0.1166, 0.2973], ["H", "2a", 0.4043, 0.0595, 0.9151], ["H", "2a", 0.4907, 0.9247, 0.781], ["O", "2a", 0.117, 0.3847, 0.9749], ["O", "2a", 0.1547, 0.1727, 0.1365], ["I", "2a", 0.4008, 0.9436, 0.5812]]}}, "notes_on_the_results": {"notes": ["DFT reaches this structure both by itself and after a learned potential has taken the relaxation's first steps. No distortion of lower symmetry was looked for, except any that an order of spins or orbitals brings, so the crystal may be unstable against one.", "The strongest bonds, judged by their lengths, form separate C₇H₅O₂I groups, and the shortest contact between those is H–O at 1.70 Å. Between atoms other than H it is O–O at 2.58 Å.", "No moments survive from a start with parallel spins.", "The band gap is indirect, from Γ to the zone-boundary point k = (0, 0.5, 0.5). The least direct gap lies at a point near k = (0, 0.4, 0). Here k is in the reciprocal axes of the conventional cell."]}, "run_times": {"relaxation_and_ground_state": ["The learned potential PET-MAD, first guess at the structure, which DFT may not use (30 atoms): 16 s on 4 vCPUs (AMD EPYC).", "r²SCAN+rVV10 single point, 2 runs (30 atoms, 24 k-points, spin-polarised): 10 to 12 s each on 16 vCPUs.", "r²SCAN+rVV10 single point (30 atoms, 16 k-points): 13 s on 4 vCPUs (AMD EPYC).", "r²SCAN+rVV10 relaxation, 4 runs (30 atoms): from 9 s (24 k-points, 2 steps) to 30 s (24 k-points, 13 steps) on 16 vCPUs (AMD EPYC), summing to 73 s.", "r²SCAN+rVV10 single point with band energies, 3 runs (30 atoms, 24 k-points): from 9 s (bands at 10 k-points) to 18 s (bands at 69 k-points) on 16 vCPUs, summing to 38 s.", "r²SCAN+rVV10+SOC single point with band energies (30 atoms, 16 k-points, bands at 13 k-points): 22 s on 16 vCPUs (Intel Xeon).", "Together these used 43 vCPU-minutes."]}}